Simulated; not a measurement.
{"reaction": "CoF2 → CoF + F", "what": "Loss of F from cobalt difluoride as a radical, in the gas", "about": "Each species is calculated as one uncharged molecule in vacuum, in its lowest form found, whatever its form in a real solid, liquid or vapour. Molecules are chosen to fill series, and some have never been made.", "series": ["Loss of F from MF2 as a radical, in the gas", "Loss of X from CoX2 as a radical, in the gas", "Loss of F from CoFₙ as a radical, in the gas"], "method": {"program": "The DFT code, in Gaussian basis sets, with all electrons and scalar relativity (X2C).", "structures": "Shapes, conformers and spins were searched with the learned potential OrbMol-v2. The lowest few of each spin were then relaxed in PBE0-D3(BJ), which also gave the harmonic vibrations. That used x2c-TZVPPall on C and H, and the energies' basis on other atoms.", "energies": "Single points on those structures, each with a search for lower electronic states, in x2c-TZVPPall (quadruple zeta from K on) with added diffuse functions, and with no counterpoise correction. Open shells are unrestricted, and so is a singlet where that lowers it. Each species has the spin that is lowest in ωB97M-V, which is the main method. ωB97M(2) is a double hybrid. Its second-order term can fail badly for a partly filled d shell, above all in the first row.", "CCSD(T)": "On restricted Hartree–Fock orbitals, in x2c-TZVPPall, plus MP2's change on going to x2c-QZVPPall with added diffuse functions. Hf to Hg instead have cc-pwCVTZ-PP and cc-pwCVQZ-PP, with core potentials. The valence is correlated, with any shells just under it, and the rest is frozen. It isn't extrapolated to a complete basis. Where CCSD(T)'s reference wasn't Hartree–Fock's lowest determinant, both runs of MP2 kept that reference, by maximum overlap. ", "thermal_terms": "An ideal gas at 1 bar, of rigid rotors with PBE0-D3(BJ)'s unscaled harmonic vibrations. The entropy of modes under about 100 cm⁻¹ is damped by Grimme's formula. Only one conformer counts, so entropies and free energies of floppy molecules are rough. All the methods share these terms, and the spin–orbit shift.", "charges_and_bond_orders": "Intrinsic charges and spin populations come from the DFT code's own form of intrinsic atomic orbitals, and bond orders are Wiberg–Mayer indices in similar orbitals.", "spin_orbit_coupling": "Only degenerate radicals' first-order lowering is counted, from their PBE0 orbitals, or for a free atom from the DFT code's built-in PBE atom."}, "check_against_measurements": "On 30 measured transition metals' bond enthalpies (nearly all to F, Cl or methyl, and none of them to Zr or Hf), ωB97M-V is off by a mean of 18 kJ/mol (4.8%), and passes the marks that were set beforehand. Its changes between like molecules are 23% off, and 47 of the 49 clear ones have the right sign. The other methods' mean errors are PBE0-D3(BJ) 3.7%, r²SCAN-D4 6.2%, ωB97M(2) 5.3%, CCSD(T) 3.8% on 25. CCSD(T)'s leaves out 1 case with a free Cu atom or opposed spins, withheld by a rule made after this check showed that such values can be far off.", "check_of_the_search": "Of 139 random reactions that were searched again, with 2.5 times the effort and other random starts, 0 of 263 species and 2 of 32 saddles came out over 4 kJ/mol lower. The largest fall in a barrier was 41 kJ/mol (13%). The reaction enthalpies moved by a mean of 0.1 kJ/mol (0.04%). That leaves out 1 whose repeat hadn't ended.", "doubts": ["Some of these results are doubtful; see the notes after them."], "products_less_reactants": {"enthalpy_at_298_K_kJ_per_mol": {"ωB97M-V": 519.8, "PBE0-D3(BJ)": 521.8, "r²SCAN-D4": 528.8, "ωB97M(2)": 517.0, "CCSD(T)": 554.3}, "agreement": "The 5 values agree on its sign. They span 37 kJ/mol, or 7% of ωB97M-V's.", "its_parts_kJ_per_mol": {"ωB97M-V electronic energy": 524.8, "spin–orbit shift": -1.4, "PBE0-D3(BJ) zero-point energy": -6.2, "heating to 298 K": 2.6}, "PBE0-D3(BJ)_entropy_at_298_K_J_per_mol_K": 130, "ωB97M-V_Gibbs_energy_at_1_bar_kJ_per_mol": {"298 K": 481, "500 K": 455, "700 K": 428}, "D3(BJ)_dispersion's_part_of_PBE0's_value_kJ_per_mol": 1.0}, "the_broken_bond_in_PBE0-D3(BJ)": {"ligand": "F", "distances_Å": {"Co–F": 1.731}, "bond_order": 0.52, "relaxed_force_constant_N_per_m": 408, "ligand's_intrinsic_charge_e": -0.71, "ligand's_Bader_charge_e": -0.7, "electronic_energy_to_part_the_unrelaxed_fragments_kJ_per_mol": 527, "their_relaxation_afterwards_kJ_per_mol": {"the rest": 0, "the ligand": 0}}, "ceilings_on_the_rate": {"method": "A rough ceiling, as no path was searched: the equilibrium constant, times the rate at which the two products would rejoin if every collision of hard spheres 5 Å across did so, and at most kT/h. A barrier to rejoining, a change of spin or the need to line up makes the real rate lower, perhaps by powers of ten. It's the forward rate alone, in the high-pressure limit, so a small molecule at a reactor's pressure can be far slower, and a surface far faster. The rates aren't checked against measurements, and an error of 10 kJ/mol changes one 8-fold at 300 °C. The methods share their entropies, whose error can be tenfold too, and isn't in the spread.", "200 °C": {"log10_of_the_rate_per_s": {"ωB97M-V": -40.6, "PBE0-D3(BJ)": -40.8, "r²SCAN-D4": -41.6, "ωB97M(2)": -40.3, "CCSD(T)": -44.4}, "spread_across_methods_in_powers_of_ten": 4.1, "in_ωB97M-V": {"set_by": "the products' parting", "ΔH_kJ_per_mol": 520, "log10_of_the_prefactor_of_exp(−ΔH/RT)_per_s": 16.8}}, "300 °C": {"log10_of_the_rate_per_s": {"ωB97M-V": -30.6, "PBE0-D3(BJ)": -30.8, "r²SCAN-D4": -31.4, "ωB97M(2)": -30.4, "CCSD(T)": -33.7}, "spread_across_methods_in_powers_of_ten": 3.4, "in_ωB97M-V": {"set_by": "the products' parting", "ΔH_kJ_per_mol": 520, "log10_of_the_prefactor_of_exp(−ΔH/RT)_per_s": 16.8}}, "400 °C": {"log10_of_the_rate_per_s": {"ωB97M-V": -23.6, "PBE0-D3(BJ)": -23.8, "r²SCAN-D4": -24.3, "ωB97M(2)": -23.4, "CCSD(T)": -26.3}, "spread_across_methods_in_powers_of_ten": 2.9, "in_ωB97M-V": {"set_by": "the products' parting", "ΔH_kJ_per_mol": 520, "log10_of_the_prefactor_of_exp(−ΔH/RT)_per_s": 16.7}}}, "species": [{"species": "CoF2", "name": "cobalt difluoride", "formula": "CoF2", "spin": "quartet", "⟨S²⟩_in_ωB97M-V": 3.765, "spins_tried": ["doublet", "quartet"], "starts_relaxed": {"by the learned potential": 14, "by DFT, until clearly higher": 6}, "in_PBE0-D3(BJ)": {"bonds_to_the_centre": [{"ligand": "F", "count": 2, "distances_Å": {"Co–F": 1.731}, "bond_order": 0.52, "relaxed_force_constant_N_per_m": 408, "ligand's_intrinsic_charge_e": -0.71}], "angles_degrees": {"F–Co–F": [180]}, "centre's_charge_e": {"intrinsic": 1.41, "Bader": 1.41}, "centre's_intrinsic_spin_population": 2.81, "dipole_moment_D": 0.0, "highest_filled_level_eV": -8.89, "orbital_gap_eV": 4.93, "zero_point_energy_kJ_per_mol": 10.2, "entropy_at_298_K_J_per_mol_K": 261, "strongest_harmonic_infrared_bands_[cm⁻¹,km/mol]": [[162, 78], [771, 222]], "atoms_Å": "Co 0.000 0.000 0.000; F 1.620 -0.147 0.593; F -1.619 0.148 -0.594"}}, {"species": "CoF", "name": "cobalt monofluoride", "formula": "CoF", "spin": "triplet", "⟨S²⟩_in_ωB97M-V": 2.329, "spins_tried": ["singlet", "triplet", "quintet"], "electronic_energies_of_other_low_spins_over_this_one_kJ_per_mol": {"quintet": {"ωB97M-V": 31.1, "PBE0-D3(BJ)": 6.6, "r²SCAN-D4": 18.8, "ωB97M(2)": 25.0}}, "starts_relaxed": {"by the learned potential": 30, "by DFT, until clearly higher": 3}, "in_PBE0-D3(BJ)": {"bonds_to_the_centre": [{"ligand": "F", "count": 1, "distances_Å": {"Co–F": 1.735}, "bond_order": 0.6, "relaxed_force_constant_N_per_m": 375, "ligand's_intrinsic_charge_e": -0.69}], "centre's_charge_e": {"intrinsic": 0.69, "Bader": 0.69}, "centre's_intrinsic_spin_population": 1.89, "dipole_moment_D": 4.08, "highest_filled_level_eV": -6.04, "orbital_gap_eV": 2.81, "zero_point_energy_kJ_per_mol": 4.0, "entropy_at_298_K_J_per_mol_K": 232, "strongest_harmonic_infrared_bands_[cm⁻¹,km/mol]": [[666, 89]], "atoms_Å": "Co 0.000 0.000 0.000; F -1.151 -1.253 -0.343"}}, {"species": "F", "name": "fluorine atom", "formula": "F", "smiles": "[F]", "spin": "doublet", "⟨S²⟩_in_ωB97M-V": 0.752}], "notes_on_the_results": {"doubts": ["ωB97M-V's reaction energy is 34 kJ/mol below CCSD(T)'s 559 (both electronic), so the main value is unsure.", "In ωB97M-V, CoF is a mixture of spins (⟨S²⟩ is 2.33, against 2.00 for a pure triplet), and its energy isn't corrected for that.", "The DFT code warned of CoF2 in r²SCAN-D4 (unstable start), so that method's value is less sure.", "The DFT code warned of CoF2 in CCSD(T) (reference not lowest), so that method's value is less sure.", "CCSD(T) is unsure for CoF, whose T1 diagnostic is 0.103."]}, "run_times": ["search over shapes, conformers and spins, with the learned potential OrbMol-v2, 2 runs (2 to 3 atoms): 12 to 14 s each on 4 vCPUs (AMD EPYC).", "PBE0-D3(BJ) relaxations and vibrations, in the DFT code, 3 runs (1 to 3 atoms): 4 to 451 s each on 4 vCPUs (AMD EPYC).", "single points in four functionals, with PBE0's charges and bond orders, in the DFT code, 4 runs (1 to 3 atoms): 3 to 106 s each on 4 vCPUs (AMD EPYC).", "CCSD(T) in a triple-zeta basis, and MP2 in a quadruple-zeta one, in the DFT code, 4 runs (1 to 3 atoms): 4 to 115 s each on 4 vCPUs (AMD EPYC).", "PBE0-D3(BJ) single points of the two unrelaxed fragments, in the DFT code (2 atoms): 5 s on 4 vCPUs (AMD EPYC)."]}